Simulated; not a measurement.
{"series": "The ions of ZrF₄₋ₙ(NH2)ₙ, in the gas", "what_changes": "the number of F ligands that NH2 replaces, n", "about": "These values are gathered from the members' own records, and the series may have further members that aren't given here. A pair of members is compared in the methods that have both. The methods disagree on it if two put it in opposite orders, each by more than any stated margin, and it's otherwise too close to tell if one is within that margin. Signs are counted likewise. A percentage is null where the mean size is within the margin. Agreement between methods doesn't show that they're right.", "quantities": [{"quantity": "the vertical ionisation energy, in eV", "methods_and_checks": ["Single points in PySCF, in a triple-zeta basis with diffuse functions (quadruple zeta for CCSD(T)), on ωB97X-D3(BJ) structures, with a shared spin–orbit shift and, unless the value is vertical, zero-point energy. A member may never have been made. The check that follows covers only the members that are marked as within it. On 24 measured vertical ionisation energies of transition metals' compounds (d⁰ and d¹⁰ halides and oxides, metallocenes and two carbonyls), ωB97M-V is off by a mean of 0.22 eV (2.3%), which passes the limit of 5% that was set beforehand, as do its trends."], "members": [{"member": "ZrF4", "note": "It's within the check.", "ωB97M-V": 15.06, "PBE0-D3(BJ)": 14.48, "r²SCAN-D4": 13.85, "B2GP-PLYP-D3(BJ)": 15.05, "CCSD(T)": 15.37}, {"member": "ZrF3(NH2)", "ωB97M-V": 10.58, "PBE0-D3(BJ)": 10.46, "r²SCAN-D4": 10.33, "B2GP-PLYP-D3(BJ)": 10.55, "CCSD(T)": 10.63}, {"member": "Zr(NH2)4", "ωB97M-V": 8.99, "PBE0-D3(BJ)": 8.48, "r²SCAN-D4": 8.14, "B2GP-PLYP-D3(BJ)": 8.85, "CCSD(T)": 8.99}], "agreement": {"margin": 0.05, "all methods": {"on_each_member's_sign": {"agree": 3, "disagree": 0}, "on_each_pair's_order": {"agree": 3, "disagree": 0}}, "PBE0-D3(BJ) against ωB97M-V": {"on_each_member's_sign": {"agree": 3, "disagree": 0}, "on_each_pair's_order": {"agree": 3, "disagree": 0}, "mean_difference": -0.403, "mean_absolute_difference_as_percent_of_the_mean_size": 3.5, "mean_absolute_difference_in_changes_between_members_as_percent_of_their_mean_size": 7.6}, "r²SCAN-D4 against ωB97M-V": {"on_each_member's_sign": {"agree": 3, "disagree": 0}, "on_each_pair's_order": {"agree": 3, "disagree": 0}, "mean_difference": -0.77, "mean_absolute_difference_as_percent_of_the_mean_size": 6.7, "mean_absolute_difference_in_changes_between_members_as_percent_of_their_mean_size": 15.8}, "B2GP-PLYP-D3(BJ) against ωB97M-V": {"on_each_member's_sign": {"agree": 3, "disagree": 0}, "on_each_pair's_order": {"agree": 3, "disagree": 0}, "mean_difference": -0.06, "mean_absolute_difference_as_percent_of_the_mean_size": 0.5, "mean_absolute_difference_in_changes_between_members_as_percent_of_their_mean_size": 2.1}, "CCSD(T) against ωB97M-V": {"on_each_member's_sign": {"agree": 3, "disagree": 0}, "on_each_pair's_order": {"agree": 3, "disagree": 0}, "mean_difference": 0.12, "mean_absolute_difference_as_percent_of_the_mean_size": 1.0, "mean_absolute_difference_in_changes_between_members_as_percent_of_their_mean_size": 5.1}}}, {"quantity": "the adiabatic ionisation energy, in eV", "methods_and_checks": ["Single points in PySCF, in a triple-zeta basis with diffuse functions (quadruple zeta for CCSD(T)), on ωB97X-D3(BJ) structures, with a shared spin–orbit shift and, unless the value is vertical, zero-point energy. A member may never have been made. Each ion has the lowest form that any start reached. Other isomers weren't searched for, and may lie lower. The check that follows covers only the members that are marked as within it. On 23 measured adiabatic ionisation energies of transition metals' compounds (small oxides, carbonyls, Cp compounds and three monofluorides), ωB97M-V is off by a mean of 0.22 eV (2.9%), which passes the limit of 5% that was set beforehand, as do its trends."], "members": [{"member": "ZrF4", "ωB97M-V": 13.81, "PBE0-D3(BJ)": 13.65, "r²SCAN-D4": 13.46, "B2GP-PLYP-D3(BJ)": 14.03, "CCSD(T)": 14.13}, {"member": "ZrF3(NH2)", "ωB97M-V": 9.81, "PBE0-D3(BJ)": 9.72, "r²SCAN-D4": 9.64, "B2GP-PLYP-D3(BJ)": 9.79, "CCSD(T)": 9.84}, {"member": "Zr(NH2)4", "ωB97M-V": 8.14, "PBE0-D3(BJ)": 7.91, "r²SCAN-D4": 7.78, "B2GP-PLYP-D3(BJ)": 8.09, "CCSD(T)": 8.17}], "agreement": {"margin": 0.05, "all methods": {"on_each_member's_sign": {"agree": 3, "disagree": 0}, "on_each_pair's_order": {"agree": 3, "disagree": 0}}, "PBE0-D3(BJ) against ωB97M-V": {"on_each_member's_sign": {"agree": 3, "disagree": 0}, "on_each_pair's_order": {"agree": 3, "disagree": 0}, "mean_difference": -0.16, "mean_absolute_difference_as_percent_of_the_mean_size": 1.5, "mean_absolute_difference_in_changes_between_members_as_percent_of_their_mean_size": 2.5}, "r²SCAN-D4 against ωB97M-V": {"on_each_member's_sign": {"agree": 3, "disagree": 0}, "on_each_pair's_order": {"agree": 3, "disagree": 0}, "mean_difference": -0.293, "mean_absolute_difference_as_percent_of_the_mean_size": 2.8, "mean_absolute_difference_in_changes_between_members_as_percent_of_their_mean_size": 3.4}, "B2GP-PLYP-D3(BJ) against ωB97M-V": {"on_each_member's_sign": {"agree": 3, "disagree": 0}, "on_each_pair's_order": {"agree": 3, "disagree": 0}, "mean_difference": 0.05, "mean_absolute_difference_as_percent_of_the_mean_size": 0.9, "mean_absolute_difference_in_changes_between_members_as_percent_of_their_mean_size": 4.8}, "CCSD(T) against ωB97M-V": {"on_each_member's_sign": {"agree": 3, "disagree": 0}, "on_each_pair's_order": {"agree": 3, "disagree": 0}, "mean_difference": 0.127, "mean_absolute_difference_as_percent_of_the_mean_size": 1.2, "mean_absolute_difference_in_changes_between_members_as_percent_of_their_mean_size": 5.1}}}, {"quantity": "the adiabatic electron affinity, in eV", "methods_and_checks": ["Single points in PySCF, in a triple-zeta basis with diffuse functions (quadruple zeta for CCSD(T)), on ωB97X-D3(BJ) structures, with a shared spin–orbit shift and, unless the value is vertical, zero-point energy. A member may never have been made. Each ion has the lowest form that any start reached. Other isomers weren't searched for, and may lie lower. The check that follows covers only the members that are marked as within it. On 36 measured adiabatic electron affinities of transition metals' compounds (mostly oxides and carbonyls, with only two halides), ωB97M-V is off by a mean of 0.20 eV (9.8%), which passes the limit of 12% that was set beforehand, as do its trends."], "members": [{"member": "ZrF4", "ωB97M-V": 0.55, "PBE0-D3(BJ)": 0.55, "r²SCAN-D4": 0.57, "B2GP-PLYP-D3(BJ)": 0.55, "CCSD(T)": 0.55}, {"member": "ZrF3(NH2)", "ωB97M-V": 0.22, "PBE0-D3(BJ)": 0.2, "r²SCAN-D4": 0.24, "B2GP-PLYP-D3(BJ)": 0.22, "CCSD(T)": 0.26}, {"member": "Zr(NH2)4", "note": "No form of Zr(NH2)4⁻ was found that holds its electron and lies less than 1 eV above Zr(NH2)4, in ωB97X-D3(BJ) and without zero-point energy."}], "agreement": {"margin": 0.05, "all methods": {"on_each_member's_sign": {"agree": 2, "disagree": 0}, "on_each_pair's_order": {"agree": 1, "disagree": 0}}, "PBE0-D3(BJ) against ωB97M-V": {"on_each_member's_sign": {"agree": 2, "disagree": 0}, "on_each_pair's_order": {"agree": 1, "disagree": 0}, "mean_difference": -0.01, "mean_absolute_difference_as_percent_of_the_mean_size": 2.6, "mean_absolute_difference_in_changes_between_members_as_percent_of_their_mean_size": 6.1}, "r²SCAN-D4 against ωB97M-V": {"on_each_member's_sign": {"agree": 2, "disagree": 0}, "on_each_pair's_order": {"agree": 1, "disagree": 0}, "mean_difference": 0.02, "mean_absolute_difference_as_percent_of_the_mean_size": 5.2, "mean_absolute_difference_in_changes_between_members_as_percent_of_their_mean_size": 0.0}, "B2GP-PLYP-D3(BJ) against ωB97M-V": {"on_each_member's_sign": {"agree": 2, "disagree": 0}, "on_each_pair's_order": {"agree": 1, "disagree": 0}, "mean_difference": 0.0, "mean_absolute_difference_as_percent_of_the_mean_size": 0.0, "mean_absolute_difference_in_changes_between_members_as_percent_of_their_mean_size": 0.0}, "CCSD(T) against ωB97M-V": {"on_each_member's_sign": {"agree": 2, "disagree": 0}, "on_each_pair's_order": {"agree": 1, "disagree": 0}, "mean_difference": 0.02, "mean_absolute_difference_as_percent_of_the_mean_size": 5.2, "mean_absolute_difference_in_changes_between_members_as_percent_of_their_mean_size": 12.1}}}, {"quantity": "the peak of the total cross section for ionisation by electrons, in Å²", "methods_and_checks": ["The binary-encounter-Bethe (BEB) model, on PySCF's Hartree–Fock orbitals with its threshold moved to DFT's ionisation energy, or on G₀W₀'s levels from ωB97X-D3(BJ). Both have core potentials beyond Ne. On 1 measured peak cross section of a transition metal's compound, BEB on Hartree–Fock's levels is off by 0.30 Å² (2.0%), but that is too few to judge."], "members": [{"member": "ZrF4", "BEB on Hartree–Fock's levels": 7.57, "BEB on G₀W₀'s levels": 8.35}, {"member": "ZrF3(NH2)", "BEB on Hartree–Fock's levels": 8.49, "BEB on G₀W₀'s levels": 10.1}, {"member": "Zr(NH2)4", "BEB on Hartree–Fock's levels": 15.2, "BEB on G₀W₀'s levels": 17.2}], "agreement": {"BEB on G₀W₀'s levels against BEB on Hartree–Fock's levels": {"on_each_member's_sign": {"agree": 3, "disagree": 0}, "on_each_pair's_order": {"agree": 3, "disagree": 0}, "mean_difference": 1.46, "mean_absolute_difference_as_percent_of_the_mean_size": 14.0, "mean_absolute_difference_in_changes_between_members_as_percent_of_their_mean_size": 16.0}}}, {"quantity": "the mean static electronic polarisability, in Å³", "methods_and_checks": ["ωB97M-V without its VV10 term, in PySCF, with all electrons in x2c-TZVPPall and diffuse functions. The polarisability is the electronic part alone, from the dipole in small static fields. The check that follows covers only the members that are marked as within it. On 16 measured polarisabilities (of hydrides, halides, three metallocenes and OsO4), ωB97M-V is off by a mean of 0.31 Å³ (3.6%), which passes the limit of 6% that was set beforehand, as do its trends."], "members": [{"member": "ZrF4", "ωB97M-V": 5.2}, {"member": "ZrF3(NH2)", "ωB97M-V": 6.86}, {"member": "Zr(NH2)4", "ωB97M-V": 12.3}]}]}